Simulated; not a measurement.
{"material": "amorphous SiO₂/largely crystalline HfO₂ with an oxide layer of 75% Ba and 25% Gd", "family": "dipole layers between amorphous silica and largely crystalline hafnia", "design": {"dopant": "Gd", "codopant": "Ba", "share": 75}, "added_cations_1e14_per_cm2": {"Ba": 5.44, "Gd": 1.81}, "method": "Learned potentials made this structure. NEP89 quenched the two films, and PET-MAD relaxed them, and then, with every mass set to 25 u, melted the middle of the stack at 5000 K, held it at 3200 K for 4.5 ps, cooled it to 1400 K in 9 ps and then to 100 K, and relaxed it. r²SCAN in VASP at 420 eV (PAW, Γ point, dipole correction) then relaxed it for up to 12 steps, towards 0.12 eV/Å. Atoms tagged 0 stayed where the potentials put them, and those tagged 2 moved as one body. A threshold shift is the vacuum step of a blank, which is the same stack with a layer of HfO₂, less this stack's. The learned potential is poor for open 4f shells, so it melted Y in place of Gd, and only the DFT relaxation tells the two apart. There Gd is trivalent, with its 4f electrons held in the core, so their levels are left out of the gap. Our DFT code has no PAW file of Eu, Gd or Yb with 4f in the core, so VASP calculated these cells. The undoped ones are our DFT code's.", "check_against_measurements": "This method missed its check: for six elements, differences between mean shifts were 0.32 V off, where 0.25 was allowed and predicting no change gives 0.44. That supports a large change's direction, and not its size. The other quantities are unchecked. No measured shift was compared for Ba. Measured with Gd alone, in other stacks: about −0.35 V from a cap of unknown dose, though +0.11 V without the gate's silicon overlayer (Caraveo-Frescas et al., Applied Physics Letters, 2012).", "limits": "There is no silicon channel, gate metal or fixed charge, and the layer was put at the interface by hand. The potentials have no explicit long-range electrostatics. PET-MAD's energies favour large dipoles more than r²SCAN's do, so it probably exaggerates differences between layers. The slab's free faces can set its gap. The melt's height is fixed by an assumed volume for each oxide, which the added thickness mostly repeats.", "note": "This is one small glass. Its step scatters from glass to glass by 0.6 to 1.2 V, depending on the layer, so only the mean of many is a prediction. A state's shares are of its weight inside VASP's PAW spheres, and another division would give other shares.", "zero_of_the_shifts": "The blank only adds HfO₂ to HfO₂, which should shift nothing, yet its vacuum step lies 0.26 ± 0.05 V from that of the stack with no layer, for an unknown cause. So the zero of these shifts is unsure by about that much, and those from the blank were mostly more negative than the measured ones.", "threshold_shift_of_all_cells_V": {"mean": -1.005, "standard_error": 0.079, "cells": 126, "mean_from_the_stack_with_no_layer": -0.74}, "r2SCAN": {"vacuum_step_hafnia_less_silica_eV": -2.464, "slab_gap_eV": 3.317, "highest_filled_state_shares": {"O": 0.97, "Si": 0.02, "Hf": 0.0, "Gd": 0.0, "Ba": 0.01}, "lowest_empty_state_shares": {"O": 0.15, "Si": 0.0, "Hf": 0.85, "Gd": 0.0, "Ba": 0.0}, "threshold_shift_V": 0.079, "largest_force_left_eV_per_angstrom": 0.269, "dopants": {"Ba": {"effective_coordination_number": 5.16, "oxygen_bond_angstrom": 2.727, "share_of_its_oxygens_on_Si": 0.69, "share_of_its_oxygens_on_Hf": 0.42}, "Gd": {"effective_coordination_number": 3.6, "oxygen_bond_angstrom": 2.166, "share_of_its_oxygens_on_Si": 0.75, "share_of_its_oxygens_on_Hf": 0.25}}, "Si_O_Si_bridges": 40, "oxygens_on_one_Si": 16, "O_O_bonds": 0}, "structure_from_the_learned_potentials": {"cell_angstrom": [10.5, 10.5, 30.0], "elements": "O Si Si Si O O O Si O O O Si Si O Si O Si Si Si O Si O O Si O O O Si Si O O O O O Si O O Si O O Si O O O O Si O O Si O O O O Si O Si O O O Si Si O O Si O O O O O O O O Hf O O Hf O O O O Hf O O Hf Hf O Hf O O O Hf O Hf O O O O O Hf O Hf O O O Hf O O Hf O O Hf Hf O O Hf O O O O Hf Hf O O O O Hf O Hf O O Hf O O O Hf O O O Hf O Hf O O Hf O O Gd Ba O O Ba O Ba Ba Ba O O Ba O O Gd", "tags": "11100011111001000110111001011001110001011000001100101011000001110010000121212211121221122211111221212111221211112122221122111122221211222222112111111111111111111", "positions_angstrom": [[8.115, 2.305, 10.706], [8.039, 3.09, 12.104], [6.253, 7.454, 9.392], [1.159, 3.825, 6.146], [6.919, 7.622, 6.162], [6.469, 1.469, 6.383], [10.436, 4.126, 10.091], [0.282, 4.281, 11.666], [0.716, 1.507, 17.243], [0.717, 9.167, 17.168], [0.569, 5.106, 17.013], [8.874, 3.632, 6.471], [10.361, 4.846, 8.647], [2.274, 9.436, 14.033], [3.841, 4.795, 5.95], [1.033, 4.197, 7.733], [7.846, 0.888, 7.06], [8.397, 0.755, 10.178], [3.768, 9.562, 10.326], [4.77, 3.497, 5.551], [6.507, 5.856, 12.143], [10.086, 0.649, 10.37], [10.351, 1.416, 14.011], [8.081, 8.376, 7.046], [1.217, 0.791, 8.383], [9.406, 3.956, 12.451], [1.856, 8.238, 7.564], [1.501, 0.088, 17.252], [0.746, 10.328, 9.589], [8.982, 2.022, 6.765], [10.392, 9.069, 9.015], [4.882, 5.886, 12.381], [5.008, 8.316, 10.142], [7.264, 6.744, 13.228], [2.26, 1.358, 7.28], [3.602, 4.779, 7.549], [3.718, 9.927, 8.773], [8.829, 0.772, 14.09], [2.317, 4.683, 5.357], [1.334, 3.107, 12.338], [3.053, 0.181, 14.624], [7.567, 8.204, 8.605], [1.594, 2.268, 6.131], [10.159, 4.002, 5.52], [4.715, 6.122, 5.628], [6.066, 3.047, 6.434], [6.874, 4.215, 12.127], [7.764, 10.138, 11.07], [0.318, 7.854, 8.039], [0.245, 6.421, 8.813], [1.962, 9.596, 10.487], [8.157, 9.908, 6.504], [2.462, 1.731, 14.256], [4.162, 3.597, 8.491], [1.201, 5.586, 11.881], [0.989, 5.296, 15.42], [7.372, 3.883, 5.91], [3.384, 2.216, 8.092], [7.768, 0.681, 8.646], [3.17, 9.232, 7.397], [5.41, 7.195, 6.638], [3.908, 3.969, 10.027], [6.792, 6.5, 10.602], [1.056, 2.469, 13.852], [5.585, 6.609, 8.153], [2.811, 0.039, 6.504], [4.231, 10.351, 11.573], [9.612, 7.793, 6.918], [8.996, 4.578, 7.794], [4.389, 8.449, 6.706], [5.712, 3.369, 8.006], [2.58, 5.456, 15.213], [4.218, 0.022, 24.214], [1.89, 7.003, 18.936], [5.69, 0.023, 22.829], [3.332, 0.002, 20.458], [2.925, 8.78, 24.586], [8.21, 7.022, 22.634], [9.794, 7.081, 18.796], [7.067, 8.853, 20.928], [0.552, 1.841, 19.374], [8.214, 3.522, 22.636], [10.037, 0.031, 19.175], [4.218, 3.523, 24.216], [6.802, 5.276, 23.12], [4.635, 3.466, 19.074], [0.567, 5.284, 19.089], [5.685, 7.024, 22.827], [0.119, 1.772, 24.637], [0.118, 8.774, 24.639], [5.855, 1.826, 19.245], [9.617, 5.318, 20.59], [8.467, 3.584, 20.528], [9.598, 1.847, 20.819], [0.075, 6.456, 14.792], [2.965, 0.024, 22.628], [5.366, 8.772, 24.642], [1.834, 8.815, 20.924], [9.47, 3.522, 24.217], [4.325, 8.523, 20.176], [1.552, 5.277, 23.115], [9.885, 3.479, 18.918], [1.93, 3.54, 19.012], [4.674, 0.154, 14.594], [1.555, 1.775, 23.113], [0.434, 7.026, 22.824], [7.097, 5.259, 20.993], [6.805, 1.773, 23.122], [7.094, 1.807, 20.937], [7.287, 0.101, 18.908], [6.036, 8.946, 19.064], [8.398, 6.998, 20.491], [5.69, 3.524, 22.83], [4.35, 1.736, 20.783], [1.554, 8.775, 23.112], [0.439, 0.024, 22.823], [0.117, 5.274, 24.639], [5.363, 5.274, 24.643], [2.816, 0.149, 16.305], [3.242, 3.531, 20.545], [9.468, 7.024, 24.216], [8.216, 0.017, 22.636], [1.792, 5.259, 20.942], [9.569, 8.692, 20.763], [6.942, 7.02, 19.038], [8.524, 0.046, 20.554], [2.963, 3.525, 22.632], [9.473, 0.021, 24.216], [8.176, 5.276, 24.59], [8.179, 1.775, 24.591], [0.488, 8.688, 19.283], [2.923, 5.279, 24.586], [4.748, 0.107, 18.939], [4.345, 5.453, 20.513], [6.804, 8.773, 23.12], [2.958, 7.033, 22.63], [0.438, 3.526, 22.824], [2.926, 1.776, 24.585], [4.215, 7.025, 24.215], [5.367, 1.773, 24.642], [3.063, 6.991, 20.569], [1.862, 1.723, 20.938], [8.176, 8.773, 24.593], [5.824, 5.213, 19.105], [6.003, 8.805, 17.053], [7.216, 3.639, 18.914], [3.282, 4.698, 11.84], [3.489, 3.438, 16.736], [0.682, 3.717, 14.845], [2.045, 0.05, 18.852], [0.464, 8.314, 12.619], [4.845, 5.711, 17.511], [3.643, 7.548, 16.195], [6.224, 9.178, 12.588], [8.944, 3.096, 16.587], [8.18, 0.84, 15.595], [7.921, 1.923, 13.283], [8.928, 7.931, 15.929], [5.798, 2.068, 17.198], [8.904, 9.704, 13.772], [6.123, 0.302, 16.204]]}, "structure_after_r2SCAN": {"cell_angstrom": [10.5, 10.5, 30.0], "elements": "O Si Si Si O O O Si O O O Si Si O Si O Si Si Si O Si O O Si O O O Si Si O O O O O Si O O Si O O Si O O O O Si O O Si O O O O Si O Si O O O Si Si O O Si O O O O O O O O Hf O O Hf O O O O Hf O O Hf Hf O Hf O O O Hf O Hf O O O O O Hf O Hf O O O Hf O O Hf O O Hf Hf O O Hf O O O O Hf Hf O O O O Hf O Hf O O Hf O O O Hf O O O Hf O Hf O O Hf O O Gd Ba O O Ba O Ba Ba Ba O O Ba O O Gd", "tags": "11100011111001000110111001011001110001011000001100101011000001110010000121212211121221122211111221212111221211112122221122111122221211222222112111111111111111111", "positions_angstrom": [[8.114, 2.335, 10.672], [8.078, 3.109, 12.074], [6.251, 7.467, 9.39], [1.159, 3.825, 6.146], [6.919, 7.622, 6.162], [6.469, 1.469, 6.383], [10.383, 4.111, 10.062], [0.298, 4.291, 11.602], [0.885, 1.604, 16.9], [1.011, 9.256, 16.87], [0.827, 5.175, 16.702], [8.874, 3.632, 6.471], [10.361, 4.846, 8.647], [2.556, 9.376, 13.886], [3.841, 4.795, 5.95], [1.033, 4.197, 7.733], [7.846, 0.888, 7.06], [8.397, 0.78, 10.162], [3.751, 9.582, 10.321], [4.77, 3.497, 5.551], [6.547, 5.867, 12.146], [10.08, 0.659, 10.368], [10.488, 1.27, 13.751], [8.081, 8.376, 7.046], [1.217, 0.791, 8.383], [9.433, 3.989, 12.419], [1.856, 8.238, 7.564], [1.716, 0.213, 16.937], [0.736, 10.338, 9.582], [8.982, 2.022, 6.765], [10.392, 9.069, 9.015], [4.944, 5.946, 12.403], [4.989, 8.318, 10.148], [7.341, 6.694, 13.28], [2.26, 1.358, 7.28], [3.602, 4.779, 7.549], [3.718, 9.927, 8.773], [8.934, 0.739, 13.983], [2.317, 4.683, 5.357], [1.337, 3.075, 12.148], [3.276, 0.222, 14.351], [7.567, 8.204, 8.605], [1.594, 2.268, 6.131], [10.159, 4.002, 5.52], [4.715, 6.122, 5.628], [6.066, 3.047, 6.434], [6.906, 4.232, 12.146], [7.753, 10.176, 11.061], [0.318, 7.854, 8.039], [0.245, 6.421, 8.813], [1.962, 9.612, 10.486], [8.157, 9.908, 6.504], [2.586, 1.713, 13.948], [4.162, 3.597, 8.491], [1.224, 5.591, 11.808], [1.074, 5.259, 15.071], [7.372, 3.883, 5.91], [3.384, 2.216, 8.092], [7.768, 0.681, 8.646], [3.17, 9.232, 7.397], [5.41, 7.195, 6.638], [3.931, 3.989, 10.033], [6.83, 6.562, 10.634], [1.136, 2.393, 13.637], [5.585, 6.609, 8.153], [2.811, 0.039, 6.504], [4.25, 10.453, 11.503], [9.612, 7.793, 6.918], [8.996, 4.578, 7.794], [4.389, 8.449, 6.706], [5.712, 3.369, 8.006], [2.647, 5.433, 14.696], [4.361, 0.144, 23.836], [2.043, 7.104, 18.556], [5.833, 0.145, 22.451], [3.472, 0.133, 20.116], [3.068, 8.902, 24.208], [8.353, 7.143, 22.256], [9.941, 7.142, 18.455], [7.19, 8.967, 20.58], [0.694, 1.951, 19.01], [8.356, 3.644, 22.258], [10.196, 0.129, 18.826], [4.361, 3.645, 23.838], [6.945, 5.397, 22.742], [4.783, 3.584, 18.742], [0.708, 5.378, 18.74], [5.828, 7.146, 22.448], [0.262, 1.894, 24.259], [0.261, 8.896, 24.261], [5.984, 1.945, 18.919], [9.749, 5.417, 20.249], [8.611, 3.695, 20.167], [9.722, 1.948, 20.434], [0.047, 6.35, 14.489], [3.107, 0.146, 22.25], [5.509, 8.893, 24.264], [1.943, 8.919, 20.55], [9.613, 3.644, 23.839], [4.437, 8.642, 19.827], [1.694, 5.399, 22.737], [10.028, 3.596, 18.569], [2.075, 3.641, 18.672], [4.889, 0.307, 14.295], [1.698, 1.897, 22.735], [0.577, 7.148, 22.446], [7.226, 5.365, 20.634], [6.948, 1.895, 22.744], [7.227, 1.922, 20.579], [7.408, 0.19, 18.541], [6.147, 9.041, 18.746], [8.54, 7.091, 20.123], [5.833, 3.646, 22.451], [4.475, 1.867, 20.433], [1.697, 8.897, 22.734], [0.582, 0.146, 22.445], [0.259, 5.396, 24.261], [5.506, 5.396, 24.264], [3.059, 0.285, 16.033], [3.376, 3.657, 20.18], [9.611, 7.145, 23.838], [8.359, 0.139, 22.258], [1.925, 5.388, 20.581], [9.675, 8.794, 20.366], [7.076, 7.123, 18.691], [8.666, 0.146, 20.17], [3.105, 3.647, 22.254], [9.616, 0.143, 23.837], [8.319, 5.397, 24.212], [8.322, 1.897, 24.213], [0.612, 8.77, 18.888], [3.065, 5.401, 24.208], [4.901, 0.229, 18.621], [4.459, 5.603, 20.093], [6.946, 8.895, 22.741], [3.101, 7.154, 22.252], [0.58, 3.647, 22.446], [3.069, 1.898, 24.207], [4.358, 7.147, 23.836], [5.509, 1.895, 24.264], [3.176, 7.12, 20.206], [1.989, 1.855, 20.594], [8.319, 8.894, 24.214], [5.963, 5.314, 18.732], [6.018, 8.83, 16.763], [7.361, 3.758, 18.564], [3.313, 4.708, 11.902], [3.659, 3.523, 16.38], [0.751, 3.637, 14.634], [2.218, 0.24, 18.539], [0.557, 8.312, 12.555], [5.067, 5.752, 17.089], [3.531, 7.595, 15.998], [6.189, 9.191, 12.492], [8.948, 3.212, 16.274], [8.411, 0.892, 15.518], [8.011, 1.946, 13.255], [8.515, 7.599, 15.399], [5.964, 2.199, 16.885], [8.846, 9.665, 13.673], [6.297, 0.364, 15.971]]}, "run_times": ["melt and quench of 2 cells with the learned potential PET-MAD, 64 runs (161 atoms): 1,948 to 7,378 s each on 4 vCPUs (AMD EPYC, Intel Xeon).", "r²SCAN relaxation in VASP, 126 runs (161 atoms): 1,208 to 7,001 s each on 16 vCPUs (AMD EPYC, Intel Xeon).", "HSE06 single point in VASP, 4 runs (161 atoms): 1,937 to 2,268 s each on 16 vCPUs (AMD EPYC)."]}